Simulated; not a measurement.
{"series": "on bare Ta(110): MCl₄ dissociates at its bond to Cl", "what_changes": "the central atom M", "about": "These values are gathered from the members' own records, and the series may have further members that aren't given here. A pair of members is compared in the methods that have both. The methods disagree on it if two put it in opposite orders, each by more than any stated margin, and it's otherwise too close to tell if one is within that margin. Signs are counted likewise. A percentage is null where the mean size is within the margin. Agreement between methods doesn't show that they're right.", "quantities": [{"quantity": "the barrier from the lowest earlier minimum on the surface to the saddle, in eV", "methods_and_checks": ["Plane-wave PAW DFT on slabs in the DFT code, with no zero-point terms. A learned potential proposed the structures, r²SCAN+rVV10 converged them, and any other method is a single point on those. This sort of step missed our check against measurements. Against 10 barriers from the gas to the dissociation of H₂, CH₄ and NH₃ on elemental metals, derived from experiments, r²SCAN+rVV10 was off by 0.34 eV on average (55% of their mean size), and too low in 9. Of 24 differences over 0.3 eV between those cases, r²SCAN+rVV10 had the right sign in 24, and was off by 0.26 eV (35%) on average. Most of the references are for a rigid face, where ours relaxes. That of H₂ on Ru is on the way in from the gas, where ours is a later saddle. No precursor was checked. RPBE has no dispersion term, so can put a state that dispersion binds, as it does a large adsorbed molecule, far too high. The methods' agreement is therefore also counted without it."], "members": [{"member": "Hf", "note": "A path with no barrier was found."}, {"member": "Si", "note": "Its own record lists a doubt.", "r²SCAN+rVV10": 0.11, "rev-vdW-DF2": 0.07, "RPBE": 0.03}, {"member": "Ti", "note": "Its own record lists a doubt. ", "r²SCAN+rVV10": 0.08, "rev-vdW-DF2": 0.1, "RPBE": 0.05}], "agreement": {"margin": 0.03, "all methods but RPBE": {"on_each_member's_sign": {"agree": 2, "disagree": 0}, "on_each_pair's_order": {"agree": 0, "disagree": 0, "too_close_to_tell": 1}}, "all methods": {"on_each_member's_sign": {"agree": 1, "disagree": 0, "too_close_to_tell": 1}, "on_each_pair's_order": {"agree": 0, "disagree": 0, "too_close_to_tell": 1}}, "rev-vdW-DF2 against r²SCAN+rVV10": {"on_each_member's_sign": {"agree": 2, "disagree": 0}, "on_each_pair's_order": {"agree": 0, "disagree": 0, "too_close_to_tell": 1}, "mean_difference": -0.01, "mean_absolute_difference_as_percent_of_the_mean_size": 31.6, "mean_absolute_difference_in_changes_between_members_as_percent_of_their_mean_size": null}, "RPBE against r²SCAN+rVV10": {"on_each_member's_sign": {"agree": 1, "disagree": 0, "too_close_to_tell": 1}, "on_each_pair's_order": {"agree": 0, "disagree": 0, "too_close_to_tell": 1}, "mean_difference": -0.055, "mean_absolute_difference_as_percent_of_the_mean_size": 57.9, "mean_absolute_difference_in_changes_between_members_as_percent_of_their_mean_size": null}}}, {"quantity": "the largest rise on the whole way from the reactants to the products, any desorption included, in eV", "methods_and_checks": ["Plane-wave PAW DFT on slabs in the DFT code, with no zero-point terms. A learned potential proposed the structures, r²SCAN+rVV10 converged them, and any other method is a single point on those. This sort of step missed our check against measurements. Against 10 barriers from the gas to the dissociation of H₂, CH₄ and NH₃ on elemental metals, derived from experiments, r²SCAN+rVV10 was off by 0.34 eV on average (55% of their mean size), and too low in 9. Of 24 differences over 0.3 eV between those cases, r²SCAN+rVV10 had the right sign in 24, and was off by 0.26 eV (35%) on average. Most of the references are for a rigid face, where ours relaxes. That of H₂ on Ru is on the way in from the gas, where ours is a later saddle. No precursor was checked. RPBE has no dispersion term, so can put a state that dispersion binds, as it does a large adsorbed molecule, far too high. The methods' agreement is therefore also counted without it."], "members": [{"member": "Hf", "note": "A path with no barrier was found. The rise from the adsorbed complex is unknown."}, {"member": "Si", "note": "Its own record lists a doubt.", "r²SCAN+rVV10": 0.11, "rev-vdW-DF2": 0.07, "RPBE": 0.67}, {"member": "Ti", "note": "Its own record lists a doubt. ", "r²SCAN+rVV10": 0.08, "rev-vdW-DF2": 0.1, "RPBE": 0.05}], "agreement": {"margin": 0.03, "all methods but RPBE": {"on_each_member's_sign": {"agree": 2, "disagree": 0}, "on_each_pair's_order": {"agree": 0, "disagree": 0, "too_close_to_tell": 1}}, "all methods": {"on_each_member's_sign": {"agree": 2, "disagree": 0}, "on_each_pair's_order": {"agree": 0, "disagree": 0, "too_close_to_tell": 1}}, "rev-vdW-DF2 against r²SCAN+rVV10": {"on_each_member's_sign": {"agree": 2, "disagree": 0}, "on_each_pair's_order": {"agree": 0, "disagree": 0, "too_close_to_tell": 1}, "mean_difference": -0.01, "mean_absolute_difference_as_percent_of_the_mean_size": 31.6, "mean_absolute_difference_in_changes_between_members_as_percent_of_their_mean_size": null}, "RPBE against r²SCAN+rVV10": {"on_each_member's_sign": {"agree": 2, "disagree": 0}, "on_each_pair's_order": {"agree": 0, "disagree": 0, "too_close_to_tell": 1}, "mean_difference": 0.265, "mean_absolute_difference_as_percent_of_the_mean_size": 310.5, "mean_absolute_difference_in_changes_between_members_as_percent_of_their_mean_size": null}}}, {"quantity": "the saddle's energy from the gas, in eV", "methods_and_checks": ["Plane-wave PAW DFT on slabs in the DFT code, with no zero-point terms. A learned potential proposed the structures, r²SCAN+rVV10 converged them, and any other method is a single point on those. This sort of step missed our check against measurements. Against 10 barriers from the gas to the dissociation of H₂, CH₄ and NH₃ on elemental metals, derived from experiments, r²SCAN+rVV10 was off by 0.34 eV on average (55% of their mean size), and too low in 9. Of 24 differences over 0.3 eV between those cases, r²SCAN+rVV10 had the right sign in 24, and was off by 0.26 eV (35%) on average. Most of the references are for a rigid face, where ours relaxes. That of H₂ on Ru is on the way in from the gas, where ours is a later saddle. No precursor was checked. RPBE has no dispersion term, so can put a state that dispersion binds, as it does a large adsorbed molecule, far too high. The methods' agreement is therefore also counted without it."], "members": [{"member": "Hf", "note": "A path with no barrier was found."}, {"member": "Si", "note": "Its own record lists a doubt.", "r²SCAN+rVV10": -0.4, "rev-vdW-DF2": -0.28, "RPBE": 0.67}, {"member": "Ti", "note": "Its own record lists a doubt. ", "r²SCAN+rVV10": -4.33, "rev-vdW-DF2": -3.44, "RPBE": -1.81}], "agreement": {"margin": 0.03, "all methods but RPBE": {"on_each_member's_sign": {"agree": 2, "disagree": 0}, "on_each_pair's_order": {"agree": 1, "disagree": 0}}, "all methods": {"on_each_member's_sign": {"agree": 1, "disagree": 1}, "on_each_pair's_order": {"agree": 1, "disagree": 0}}, "rev-vdW-DF2 against r²SCAN+rVV10": {"on_each_member's_sign": {"agree": 2, "disagree": 0}, "on_each_pair's_order": {"agree": 1, "disagree": 0}, "mean_difference": 0.505, "mean_absolute_difference_as_percent_of_the_mean_size": 21.4, "mean_absolute_difference_in_changes_between_members_as_percent_of_their_mean_size": 19.6}, "RPBE against r²SCAN+rVV10": {"on_each_member's_sign": {"agree": 1, "disagree": 1}, "on_each_pair's_order": {"agree": 1, "disagree": 0}, "mean_difference": 1.79, "mean_absolute_difference_as_percent_of_the_mean_size": 75.9, "mean_absolute_difference_in_changes_between_members_as_percent_of_their_mean_size": 36.9}}}, {"quantity": "the adsorption energy, in eV", "methods_and_checks": ["Plane-wave PAW DFT on slabs in the DFT code, with no zero-point terms. A learned potential proposed the structures, r²SCAN+rVV10 converged them, and any other method is a single point on those. This sort of step missed our check against measurements. Against 10 barriers from the gas to the dissociation of H₂, CH₄ and NH₃ on elemental metals, derived from experiments, r²SCAN+rVV10 was off by 0.34 eV on average (55% of their mean size), and too low in 9. Of 24 differences over 0.3 eV between those cases, r²SCAN+rVV10 had the right sign in 24, and was off by 0.26 eV (35%) on average. Most of the references are for a rigid face, where ours relaxes. That of H₂ on Ru is on the way in from the gas, where ours is a later saddle. No precursor was checked. RPBE has no dispersion term, so can put a state that dispersion binds, as it does a large adsorbed molecule, far too high. The methods' agreement is therefore also counted without it."], "members": [{"member": "Hf", "note": "Its own record lists a doubt. A deeper minimum, in which a bond had already parted, isn't counted.", "r²SCAN+rVV10": -3.18, "rev-vdW-DF2": -2.66, "RPBE": -1.1}, {"member": "Si", "note": "Its own record lists a doubt.", "r²SCAN+rVV10": -0.51, "rev-vdW-DF2": -0.35, "RPBE": 0.64}, {"member": "Ti", "note": "Its own record lists a doubt. ", "r²SCAN+rVV10": -4.4, "rev-vdW-DF2": -3.54, "RPBE": -1.86}], "agreement": {"margin": 0.03, "all methods but RPBE": {"on_each_member's_sign": {"agree": 3, "disagree": 0}, "on_each_pair's_order": {"agree": 3, "disagree": 0}}, "all methods": {"on_each_member's_sign": {"agree": 2, "disagree": 1}, "on_each_pair's_order": {"agree": 3, "disagree": 0}}, "rev-vdW-DF2 against r²SCAN+rVV10": {"on_each_member's_sign": {"agree": 3, "disagree": 0}, "on_each_pair's_order": {"agree": 3, "disagree": 0}, "mean_difference": 0.513, "mean_absolute_difference_as_percent_of_the_mean_size": 19.0, "mean_absolute_difference_in_changes_between_members_as_percent_of_their_mean_size": 18.0}, "RPBE against r²SCAN+rVV10": {"on_each_member's_sign": {"agree": 2, "disagree": 1}, "on_each_pair's_order": {"agree": 3, "disagree": 0}, "mean_difference": 1.92, "mean_absolute_difference_as_percent_of_the_mean_size": 71.3, "mean_absolute_difference_in_changes_between_members_as_percent_of_their_mean_size": 35.7}}}, {"quantity": "the reaction energy, in eV", "methods_and_checks": ["Plane-wave PAW DFT on slabs in the DFT code, with no zero-point terms. A learned potential proposed the structures, r²SCAN+rVV10 converged them, and any other method is a single point on those. This sort of step missed our check against measurements. Against 10 barriers from the gas to the dissociation of H₂, CH₄ and NH₃ on elemental metals, derived from experiments, r²SCAN+rVV10 was off by 0.34 eV on average (55% of their mean size), and too low in 9. Of 24 differences over 0.3 eV between those cases, r²SCAN+rVV10 had the right sign in 24, and was off by 0.26 eV (35%) on average. Most of the references are for a rigid face, where ours relaxes. That of H₂ on Ru is on the way in from the gas, where ours is a later saddle. No precursor was checked. RPBE has no dispersion term, so can put a state that dispersion binds, as it does a large adsorbed molecule, far too high. The methods' agreement is therefore also counted without it."], "members": [{"member": "Hf", "note": "Its own record lists a doubt. A deeper minimum, in which a bond had already parted, isn't counted.", "r²SCAN+rVV10": -3.66, "rev-vdW-DF2": -2.94, "RPBE": -1.16}, {"member": "Si", "note": "Other bonds changed too, so its value isn't this step's."}, {"member": "Ti", "note": "Its own record lists a doubt. ", "r²SCAN+rVV10": -4.77, "rev-vdW-DF2": -3.87, "RPBE": -2.29}], "agreement": {"margin": 0.03, "all methods but RPBE": {"on_each_member's_sign": {"agree": 2, "disagree": 0}, "on_each_pair's_order": {"agree": 1, "disagree": 0}}, "all methods": {"on_each_member's_sign": {"agree": 2, "disagree": 0}, "on_each_pair's_order": {"agree": 1, "disagree": 0}}, "rev-vdW-DF2 against r²SCAN+rVV10": {"on_each_member's_sign": {"agree": 2, "disagree": 0}, "on_each_pair's_order": {"agree": 1, "disagree": 0}, "mean_difference": 0.81, "mean_absolute_difference_as_percent_of_the_mean_size": 19.2, "mean_absolute_difference_in_changes_between_members_as_percent_of_their_mean_size": 16.2}, "RPBE against r²SCAN+rVV10": {"on_each_member's_sign": {"agree": 2, "disagree": 0}, "on_each_pair's_order": {"agree": 1, "disagree": 0}, "mean_difference": 2.49, "mean_absolute_difference_as_percent_of_the_mean_size": 59.1, "mean_absolute_difference_in_changes_between_members_as_percent_of_their_mean_size": 1.8}}}]}